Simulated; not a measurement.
{"formula": "MnGa", "space_group": "R-3m", "property": "orbital make-up of the electronic states", "method": {"name": "r²SCAN, with Löwdin's projections of the states", "program": "our DFT code", "known_error": "In our tests on 61 crystals, our DFT code and VASP agreed within 0.05 eV on a centre and 1 point on a share nine times in ten, but another choice of orbitals often changes a share by 10 to 60% of itself, and typically moves a centre by 0.1 eV, or by 0.3 for an early metal's d and 0.7 for a metal's p."}, "notes": ["Our DFT code projects the states on free atoms' orbitals, made orthogonal by Löwdin's method, and our own script averages over energy, so counts and shares are approximate.", "A shell's centre is the mean energy of the middle 80% of its filled states, over all its element's atoms, and its marks are the means around their 10% and 90% points. Its count includes its share of the bonds, so a formally empty shell has one too.", "Energies are from the Fermi level, and states are counted down to −12 eV, or −17 for Ga 4s and Ga 4p. A shell may have gaps between its marks, so its centre is a mean and needn't be a level. Weight in a distant band can pull a mark far out, and the centre too.", "Densities of states are of both spins, and are converged to about 5%, except beside narrow peaks and in dips. Those at the Fermi level are averaged over about 0.1 eV, so beside a steep edge they take in its tail.", "The rest of the states lies in shells that aren't named, such as most elements' outer s, or in no orbital, as between the atoms. Most metals' empty p shells aren't projected on, so their neighbours' counts and shares take in part of that weight.", "The remaining notes are on the crystal's structure and ground state.", "A real form can lie above another if it is made at high pressure or temperature. DFT can also misrank two forms, as r²SCAN puts rutile above anatase, and hcp Co above bcc.", "r²SCAN can give a metal moments that are too large, or that the real one lacks, and can choose the wrong order.", "r²SCAN's large moments on Mn made several metals' volumes over 5% too large in our tests."], "caution": "The crystal's structure or ground state is in some doubt; see the notes after the results.", "structure": {"cell": {"a": 12.684, "c": 8.157}, "sites": [["Mn", "3a", 0, 0, 0], ["Mn", "18h", 0.074, 0.926, 0.2503], ["Mn", "18h", 0.1217, 0.8783, 0.5634], ["Ga", "3b", 0, 0, 0.5], ["Ga", "18f", 0.3743, 0, 0], ["Ga", "18h", 0.1157, 0.8843, 0.922]], "relaxed_in": "r²SCAN", "starting_structure": "a calculated one from the Materials Project"}, "values": {"filled_shells": {"Mn 3d": {"electrons_per_atom": 5.7, "centre_eV": -2.53, "lower_mark_eV": -4.3, "upper_mark_eV": -0.7}, "Ga 4s": {"electrons_per_atom": 1.2, "centre_eV": -6.64, "lower_mark_eV": -10.0, "upper_mark_eV": -2.1}, "Ga 4p": {"electrons_per_atom": 2.4, "centre_eV": -3.8, "lower_mark_eV": -8.3, "upper_mark_eV": -0.9}}, "states_at_the_fermi_level_per_eV_per_atom": 0.54, "mean_states_per_eV_per_atom_in_ranges_from_the_fermi_level": {"−1.5 to 0 eV": 0.6, "−0.3 to 0 eV": 0.53, "0 to 0.3 eV": 0.5, "0 to 1.5 eV": 0.54}, "shares_at_the_fermi_level_percent": {"Mn 3d": 67, "Ga 4p": 22, "Ga 4s": 4, "the rest": 7}, "states_at_the_fermi_level_per_eV_per_atom_of_its_element": {"Mn 3d": 0.72, "Ga 4s": 0.04, "Ga 4p": 0.24}}, "ground_state": {"method": "r²SCAN", "program": "our DFT code", "energy_above_hull_meV_per_atom": 67, "magnetic_order": "antiferromagnetic"}, "notes_on_the_results": {"notes": ["Within 1.5 eV of the Fermi level the density of states, per eV and atom and averaged over about 0.1 eV, is highest (0.70) at +0.80 eV. Within 1.5 eV of the Fermi level it is lowest (0.40) at +0.35 eV.", "The remaining notes are on the crystal's structure and ground state.", "The crystal lies 67 meV per atom above another structure of this formula, one from the Materials Project in space group P4/mmm.", "In its magnetic order, a distortion shifts atoms by up to 0.08 Å, which is averaged out in the structure that is given."]}, "run_times": {"this_property": ["Our DFT code, r²SCAN single point with density of states (52 atoms, 4×4×4 k-mesh, 8×8×8 k-mesh for the density of states, spin-polarised): 21 min on 16 vCPUs (AMD EPYC)."]}}